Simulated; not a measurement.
{"formula": "C13H11ClN2O2", "space_group": "P-1", "property": "effective masses", "method": {"name": "r²SCAN+rVV10 without spin–orbit coupling or phonons, as the bare bands' conductivity masses, averaged over each edge's carriers at 300 K", "program": "The DFT code and BoltzTraP2 26.3.1"}, "notes": ["A carrier's mass is the harmonic mean over directions.", "The distance to the next band is the least at one k-point, among the states within 0.1 eV of the edge.", "A density-of-states mass gives the effective density of states at 300 K, and can lie under the conductivity mass where a band isn't parabolic.", "Values are capped at 50 mₑ. A heavier mass is only rough, and the interpolation's noise can make it far too light.", "Coordinates of k are in the reciprocal axes of the conventional cell.", "The remaining notes are on the crystal's structure and ground state.", "In a crystal of molecules, the gap in r²SCAN+rVV10 was typically 35 to 45% narrower than by G₀W₀ in our tests."], "structure": {"cell": {"a": 4.857, "b": 9.79, "c": 12.407, "alpha": 104.82, "beta": 95.93, "gamma": 99.66}, "sites": [["C", "2i", 0.0144, 0.0459, 0.3591], ["C", "2i", 0.098, 0.3981, 0.7699], ["C", "2i", 0.1175, 0.3619, 0.9554], ["C", "2i", 0.155, 0.7305, 0.0818], ["C", "2i", 0.1612, 0.693, 0.2673], ["C", "2i", 0.1749, 0.8566, 0.6659], ["C", "2i", 0.2607, 0.7538, 0.5814], ["C", "2i", 0.2893, 0.7552, 0.189], ["C", "2i", 0.287, 0.8676, 0.7772], ["C", "2i", 0.3125, 0.7253, 0.3832], ["C", "2i", 0.4525, 0.6719, 0.6083], ["C", "2i", 0.4761, 0.7864, 0.8056], ["C", "2i", 0.4392, 0.3116, 0.2804], ["H", "2i", 0.0567, 0.2646, 0.5527], ["H", "2i", 0.1102, 0.0627, 0.6539], ["H", "2i", 0.171, 0.037, 0.302], ["H", "2i", 0.1258, 0.0828, 0.4451], ["H", "2i", 0.2092, 0.4544, 0.7176], ["H", "2i", 0.2469, 0.7808, 0.0221], ["H", "2i", 0.2886, 0.3742, 0.2588], ["H", "2i", 0.4218, 0.4953, 0.9035], ["H", "2i", 0.4962, 0.8253, 0.2165], ["H", "2i", 0.4408, 0.2004, 0.1074], ["H", "2i", 0.5196, 0.5976, 0.5406], ["O", "2i", 0.2566, 0.3894, 0.0514], ["O", "2i", 0.4263, 0.2517, 0.599], ["N", "2i", 0.1504, 0.7315, 0.4667], ["N", "2i", 0.2265, 0.4244, 0.8763], ["Cl", "2i", 0.1869, 0.9904, 0.8871]], "relaxed_in": "r²SCAN+rVV10", "starting_structure": "a measured one from the Crystallography Open Database"}, "values": {"electron_mass_mₑ": 25, "electron_masses_by_direction_mₑ": {"at 8° from [111]": 15, "at 25° from [1−10]": 28, "at 29° from [11−1]": "over 50"}, "electron_density_of_states_mass_mₑ": 13, "effective_density_of_conduction_states_at_300_K_per_cm3": 1.2e+21, "conduction_bottom_at": "near k = (−0.26, 0.59, 0.06)", "distance_to_the_next_conduction_band_eV": 0.03, "hole_mass_mₑ": 7.5, "hole_masses_by_direction_mₑ": {"at 9° from [101]": 3.2, "at 18° from [1−10]": 21, "at 34° from [110]": 25}, "hole_density_of_states_mass_mₑ": 9.4, "effective_density_of_valence_states_at_300_K_per_cm3": 7.3e+20, "valence_top_at": "zone-boundary point k = (0.5, 0, 0)", "distance_to_the_next_valence_band_eV": 0.01}, "ground_state": {"method": "r²SCAN+rVV10", "program": "dft", "energy_above_hull_meV_per_atom": 221, "magnetic_order": "none"}, "notes_on_the_results": {"notes": ["Electrons, whose edge lies at a point near k = (−0.26, 0.59, 0.06): 14.6 mₑ at 8° from [111], 28.5 at 25° from [1−10] and 56 at 29° from [11−1], with a harmonic mean of 24.7. Their density-of-states mass, with all bands and valleys, is 13.0 mₑ. At the edge's own wavevector, the next band lies 0.21 eV higher. Among the states within 0.1 eV of the edge, that vertical distance falls to about 0.03 eV.", "The remaining notes are on the crystal's structure and ground state.", "Its volume ends 7% smaller than in the measured structure from which it began. The calculation leaves out thermal and zero-point expansion."], "on_the_method": {"known_error": "We have no test on crystals of molecules or on bands as narrow as its electrons' and holes', whose masses depend strongly on the functional, and whose real carriers often hop as small polarons."}}, "run_times": {"this_property": ["r²SCAN+rVV10 single point with band energies, 6 runs (58 atoms, 20 k-points): from 13 s (bands at 2 k-points) to 1.9 min (bands at 320 k-points) on 16 vCPUs, summing to 4.6 min.", "BoltzTraP2, band interpolation and Boltzmann transport (58 atoms, 10 bands, 453 irreducible k-points): 7 s on 4 vCPUs (AMD EPYC).", "Together these used 75 vCPU-minutes."]}}